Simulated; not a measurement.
{"molecule": "CF3CH=CF2", "what": "The cross section and rate for the ionisation of 1,1,3,3,3-pentafluoropropene by electrons, with its polarisability, in the gas", "formula": "C3HF5", "smiles": "FC(F)=CC(F)(F)F", "about": "Each species is calculated as one molecule in vacuum, in its lowest form found. Molecules are chosen to fill series, and some have never been made.", "series": ["The ions of fluoropropenes, in the gas"], "method": {"structure": "The lowest form found of the neutral, a singlet, from starts that the learned potential OrbMol-v2 proposed. It was relaxed in ωB97X-D3(BJ), in PySCF.", "cross_section": "The binary-encounter-Bethe (BEB) model of Kim and Rudd (Phys. Rev. A 50, 3954), a formula with no fitted constant, on the binding and kinetic energies of Hartree–Fock orbitals from PySCF 2.15.1. Those are in def2-TZVP. The level with the largest share (99%) of the orbital that ωB97X-D3(BJ)'s ion lacks is moved to ωB97M-V's vertical ionisation energy, as is any that lies above that, and the others keep Hartree–Fock's energies, which are often too deep. The rates depend strongly on those levels, so they're rougher than the peak. It's the total over all the ions that a collision gives, but leaves out excitation followed by autoionisation. Orbitals of like energies are listed together.", "on_G₀W₀'s_levels": "The same sum, on ωB97X-D3(BJ)'s orbitals in that basis, with their binding energies from PySCF's G₀W₀ (density-fitted, by analytic continuation), and with no level moved. Each estimates a band of the photoelectron spectrum, without spin–orbit coupling, though beyond about 20 eV a real band often breaks up into satellites. Levels that DFT puts deeper than 40 eV only keep DFT's energies, and are marked so. A level's make-up is Löwdin's, in the free atoms' orbitals.", "dipole_and_polarisability": "ωB97M-V without its VV10 term, in PySCF, with all electrons in x2c-TZVPPall and diffuse functions. The polarisability is the electronic part alone, from the dipole in small static fields."}, "checks_against_measurements": ["On 13 measured peak cross sections of main-group molecules (etchants, CO2 and halides of Si, Ga, Ge and Sn), BEB on Hartree–Fock's levels is off by a mean of 1.54 Å² (20.6%), and it misses the limits that were set beforehand (20% in values, 50% in their differences, and 85% of those with the right sign). Its mean signed error is -9.8%, and its largest is 3.71 Å². Its differences between related molecules are 38% off, and 10 of the 11 that are clearly not zero have the right sign. On those 13, BEB on G₀W₀'s levels is off by 22.7%, and misses the limits too. On 7 more (alcohols, oxides of nitrogen and C2H2), which are too few to judge, the two are off by 12.5% and 20.6%, or 16.1% and 19.5% with a rough value for SiMe4.", "The rates, and the cross sections away from the peak, aren't checked.", "On 240 measured photoelectron bands up to 20 eV, of 50 small closed-shell molecules with no metal (matched in order), G₀W₀ is off by a mean of 0.24 eV (1.6%) and at most 1.0 eV, which passes the limit of 3% that was set beforehand. On 58 measured first bands of closed shells, many with heavy atoms, G₀W₀ is off by a mean of 0.15 eV (1.3%) and at most 0.5 eV, which passes the limit of 3% that was set beforehand. Radicals' aren't checked.", "On 16 measured polarisabilities (of hydrides, halides, three metallocenes and OsO4), ωB97M-V is off by a mean of 0.31 Å³ (3.6%), which passes the limit of 6% that was set beforehand, as do its trends. Its mean signed error is -2.2%, and its largest is 0.93 Å³. Its differences between related molecules are 11% off, and 23 of the 23 that are clearly not zero have the right sign."], "vertical_ionisation_energy_eV": {"ωB97M-V": 11.11, "PBE0-D3(BJ)": 11.05, "r²SCAN-D4": 10.85, "B2GP-PLYP-D3(BJ)": 11.21, "CCSD(T)": 11.36}, "Hartree–Fock_orbitals_[binding_eV,kinetic_eV,electrons]": [[11.7, 43.5, 2, "moved to the ionisation energy"], [16.3, 67.1, 2], [17.8, 94.5, 2], [17.9, 64.0, 2], [18.2, 89.8, 4], [18.9, 91.0, 2], [19.5, 86.2, 6], [20.5, 74.4, 2], [21.6, 73.1, 2], [22.4, 75.1, 4], [23.0, 69.3, 4], [25.0, 73.9, 2], [27.0, 75.3, 2], [30.9, 52.4, 2], [44.6, 105.2, 4], [45.5, 105.5, 2], [47.3, 93.3, 4], [309.6, 436.0, 4], [313.7, 436.5, 2], [717.2, 1013.4, 10]], "BEB_cross_section_Å²": {"12 eV": 0.0752, "15 eV": 0.336, "20 eV": 0.963, "30 eV": 3.49, "50 eV": 6.77, "70 eV": 8.26, "100 eV": 9.02, "200 eV": 8.4, "500 eV": 5.61, "1000 eV": 3.59}, "its_peak": {"eV": 117, "Å²": 9.09}, "BEB_rate_coefficient_for_Maxwellian_electrons_m³_per_s": {"kT = 2 eV": {"value": 5.1e-17, "with_the_methods'_highest_and_lowest_ionisation_energies": [4.4e-17, 5.9e-17]}, "kT = 3 eV": {"value": 5.1e-16, "with_the_methods'_highest_and_lowest_ionisation_energies": [4.7e-16, 5.6e-16]}, "kT = 5 eV": {"value": 4.5e-15, "with_the_methods'_highest_and_lowest_ionisation_energies": [4.3e-15, 4.8e-15]}, "kT = 10 eV": {"value": 3.5e-14, "with_the_methods'_highest_and_lowest_ionisation_energies": [3.4e-14, 3.5e-14]}}, "on_G₀W₀'s_levels": {"G₀W₀_levels_[binding_eV,kinetic_eV,electrons,make-up]": [[11.3, 50.9, 2, "71% C 2p, 24% F 2p"], [14.7, 76.5, 2, "65% F 2p, 27% C 2p"], [15.4, 96.5, 2, "100% F 2p"], [15.9, 91.6, 4, "96% F 2p"], [16.2, 83.3, 2, "79% F 2p"], [16.9, 83.0, 4, "89% F 2p"], [17.1, 86.4, 4, "98% F 2p"], [18.2, 65.0, 2, "61% F 2p"], [19.1, 68.6, 2, "72% F 2p, 26% C 2p"], [20.3, 75.1, 4, "71% F 2p, 20% C 2p"], [20.8, 69.9, 4, "61% F 2p, 27% C 2p"], [22.5, 76.6, 2, "62% F 2p"], [24.1, 77.8, 2, "43% F 2p, 21% C 2s"], [26.9, 53.5, 2, "51% C 2s, 27% C 2p"], [38.4, 105.5, 4, "82% F 2s"], [39.2, 106.1, 2, "81% F 2s"], [41.1, 91.9, 4, "70% F 2s"], [283.1, 435.5, 4, "99% C 1s", "DFT's"], [286.9, 435.9, 2, "99% C 1s", "DFT's"], [675.2, 1012.8, 10, "100% F 1s", "DFT's"]], "BEB_cross_section_Å²": {"12 eV": 0.0495, "15 eV": 0.286, "20 eV": 1.44, "30 eV": 4.64, "50 eV": 8.34, "70 eV": 9.93, "100 eV": 10.7, "200 eV": 9.76, "500 eV": 6.44, "1000 eV": 4.1}, "its_peak": {"eV": 112, "Å²": 10.7}, "BEB_rate_coefficient_for_Maxwellian_electrons_m³_per_s": {"kT = 2 eV": 5.1e-17, "kT = 3 eV": 6.1e-16, "kT = 5 eV": 5.9e-15, "kT = 10 eV": 4.5e-14}, "agreement": "Its first level, at 11.31 eV, is 2% above ωB97M-V's vertical ionisation energy. Its peak is 18% above that on Hartree–Fock's levels, and its rate at kT = 3 eV is 19% above theirs."}, "in_ωB97M-V": {"dipole_moment_D": 1.66, "mean_polarisability_Å³": 6.36}, "atoms_in_ωB97X-D3(BJ)_Å": "F 0.000 0.000 0.000; C -1.149 0.583 0.266; F -0.945 1.711 0.896; C -2.312 0.059 -0.077; C -3.649 0.663 0.195; F -3.592 1.826 0.853; F -4.410 -0.177 0.925; F -4.315 0.881 -0.957; H -2.309 -0.886 -0.600", "run_times": ["ωB97X-D3(BJ) relaxations of a neutral species, with its vibrations, and its single points in four functionals and with spin–orbit coupling, and its ions at that structure, its Hartree–Fock orbitals and its dipole in small fields, in PySCF (9 atoms): 467 s on 8 vCPUs (AMD EPYC).", "ωB97X-D3(BJ) single points of a neutral and its cation, with the neutral's Hartree–Fock orbitals and G0W0 levels, in PySCF (9 atoms): 56 s on 4 vCPUs (AMD EPYC)."]}